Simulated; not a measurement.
{"formula": "Tl3SbS4", "space_group": "P-1", "property": "Seebeck coefficient against doping and temperature", "of": {"carriers": "electrons"}, "method": {"name": "Boltzmann equation at a constant relaxation time, on HSE06's bands with spin–orbit coupling, as our own script fitted them to its levels and r²SCAN's", "program": "The DFT code and BoltzTraP2 26.3.1", "known_error": "In our only tests with gaps over 1 eV in r²SCAN, on three oxides and TiCoSb, whose gaps reach 2.2 eV, it fell short of all 14 measured coefficients, typically by a third. Our checks add no k-points between the lines that a note describes, so a value can occasionally be off by several times what they show, above all where many bands cross near an edge, as in a supercell."}, "notes": ["Each mass is that of one parabolic band with as many electrons and the same conductivity or Seebeck coefficient.", "The values without an axis are for grains of all orientations side by side. In so low a symmetry the axes are the conductivity's principal ones, which are found anew at each doping and temperature.", "While one sign of carrier conducts, the coefficient depends on how the relaxation time changes with energy, and not on its length. The second set of values has scattering in proportion to the density of states, which in doped crystals missed measurements by more, nearly always falling short, and sometimes had the wrong sign.", "The highest power factor is sought among the dopings of 10¹⁷ to 10²¹ per cm³ that give the coefficient the carriers' own sign, and leave the Fermi level within 0.5 eV of the gap.", "Doping only moves the Fermi level in the static crystal's bands, which is crude at 10²¹ per cm³. Phonon drag and polarons are left out, and whether the crystal can be so doped or so heated isn't calculated.", "The remaining notes are on the crystal's structure and ground state.", "A measured crystal that otherwise matches it is reported with a distortion to a lower symmetry, which the calculated one lacks.", "The gap in r²SCAN+rVV10 is typically 20 to 30% too narrow, by our tests."], "structure": {"cell": {"a": 6.261, "b": 6.353, "c": 11.623, "alpha": 94.55, "beta": 98.6, "gamma": 103.88}, "sites": [["Tl", "2i", 0.0409, 0.0566, 0.2875], ["Tl", "2i", 0.2281, 0.7766, 0.006], ["Tl", "2i", 0.291, 0.7611, 0.4867], ["Sb", "2i", 0.442, 0.4784, 0.7567], ["S", "2i", 0.1866, 0.5456, 0.2289], ["S", "2i", 0.2444, 0.3135, 0.5683], ["S", "2i", 0.2816, 0.2978, 0.9037], ["S", "2i", 0.4433, 0.8485, 0.7732]], "relaxed_in": "r²SCAN+rVV10", "starting_structure": "a measured one from the Crystallography Open Database"}, "values": {"net_doping_per_cm3": [1e+18, 1e+19, 1e+20, 1e+21], "seebeck_coefficient_microvolt_per_K": {"300 K": [-421, -230, -84, -38], "600 K": [-525, -329, -157, -61], "900 K": [-597, -400, -216, -82]}, "seebeck_coefficient_with_scattering_by_density_of_states_microvolt_per_K": {"300 K": [-366, -176, -36, 42], "600 K": [-454, -258, -84, 40], "900 K": [-514, -317, -130, 19]}, "seebeck_coefficient_by_axis_microvolt_per_K": {"best conducting": {"300 K": [-422, -231, -85, -36], "600 K": [-526, -330, -157, -57], "900 K": [-596, -399, -214, -76]}, "second": {"300 K": [-419, -228, -84, -45], "600 K": [-526, -331, -162, -70], "900 K": [-604, -407, -224, -89]}, "third": {"300 K": [-421, -229, -81, -29], "600 K": [-520, -325, -150, -54], "900 K": [-590, -393, -209, -79]}}, "conductivity_over_relaxation_time_1e18_per_ohm_m_s": {"300 K": [0.076, 0.74, 6.3, 33], "600 K": [0.063, 0.63, 5.5, 29], "900 K": [0.049, 0.48, 4.3, 24]}, "conductivity_over_relaxation_time_by_axis_1e18_per_ohm_m_s": {"best conducting": {"300 K": [0.097, 0.95, 8.3, 43], "600 K": [0.082, 0.81, 7.2, 37], "900 K": [0.063, 0.62, 5.6, 31]}, "second": {"300 K": [0.077, 0.75, 6.3, 37], "600 K": [0.064, 0.63, 5.6, 32], "900 K": [0.05, 0.49, 4.5, 27]}, "third": {"300 K": [0.054, 0.53, 4.4, 19], "600 K": [0.044, 0.44, 3.8, 17], "900 K": [0.033, 0.32, 2.9, 15]}}, "undoped_seebeck_coefficient_microvolt_per_K": {"900 K": -430}, "undoped_seebeck_coefficient_with_scattering_by_density_of_states_microvolt_per_K": {"900 K": -914}, "undoped_seebeck_coefficient_by_axis_microvolt_per_K": {"best conducting": {"900 K": -338}, "second": {"900 K": -740}, "third": {"900 K": -234}}, "undoped_conductivity_over_relaxation_time_1e18_per_ohm_m_s": {"900 K": 6.6e-05}, "undoped_conductivity_over_relaxation_time_by_axis_1e18_per_ohm_m_s": {"best conducting": {"900 K": 8.1e-05}, "second": {"900 K": 6e-05}, "third": {"900 K": 5.7e-05}}, "undoped_carriers_of_each_sign_per_cm3": {"900 K": 940000000000000.0}, "fermi_level_above_the_conduction_band_bottom_eV": {"300 K": [-0.06, 0.01, 0.12, 0.35], "600 K": [-0.18, -0.06, 0.09, 0.32], "900 K": [-0.35, -0.17, 0.03, 0.29]}, "conductivity_mass_in_electron_masses": {"300 K": [0.37, 0.38, 0.44, 0.86], "600 K": [0.44, 0.45, 0.51, 0.98], "900 K": [0.58, 0.59, 0.65, 1.2]}, "seebeck_mass_in_electron_masses": {"300 K": [0.57, 0.57, 0.63, 1.3], "600 K": [0.64, 0.64, 0.7, 1.0], "900 K": [0.74, 0.75, 0.79, 0.95]}, "highest_power_factor_over_relaxation_time_1e10_W_per_m_K2_s": {"300 K": null, "600 K": 14, "900 K": 23}, "doping_at_that_power_factor_per_cm3": {"300 K": null, "600 K": 2e+20, "900 K": 3e+20}, "seebeck_coefficient_at_that_power_factor_microvolt_per_K": {"300 K": null, "600 K": -123, "900 K": -151}, "with_a_coefficient_of_at_least_100_microvolt_per_K": {"highest_power_factor_over_relaxation_time_1e10_W_per_m_K2_s": {"300 K": 4.8}, "doping_at_that_power_factor_per_cm3": {"300 K": 4e+19}, "seebeck_coefficient_at_that_power_factor_microvolt_per_K": {"300 K": -134}}, "gap_of_these_bands_eV": 1.9}, "ground_state": {"method": "r²SCAN+rVV10", "program": "dft", "energy_above_hull_meV_per_atom": 0, "magnetic_order": "none"}, "notes_on_the_results": {"notes": ["The bands are r²SCAN's, corrected by a fit to HSE06's own levels at 37 k-points. Near the edges the fit misses a point that is left out of it by about 3 meV, on average.", "The bands have a gap of 1.90 eV, against a gap of 1.51 eV in r²SCAN with spin–orbit coupling.", "Within 0.3 eV of their bottom, the conduction bands have minima at a point near k = (0.3, 0.32, −0.36) (2 valleys) and at a point near k = (0.25, 0.25, −0.5) (2 valleys, 0.28 eV higher). Here k is in the reciprocal axes of the conventional cell. Valleys with a barrier of under 15 meV between them count as one. Where two bands cross, the interpolation can make the crossing look like a valley.", "The sums count the calculated bands' states within 1.2 eV of the band edges, with BoltzTraP2's limit on the Fermi function's argument (fd._FD_XMAX) set to 60. For the second set, our script finds the mean squared velocity at each energy in bins of 0.005 meV, on up to eight randomly shifted k-meshes.", "BoltzTraP2 interpolated the bands from 2,651 k-points that symmetry leaves distinct, and misses further points near the edges by about 1 meV. The crystal's lattice planes lie up to 11.4 Å apart, so each k-point near a band edge was put on a line of 16 across the zone, at right angles to those planes. As a check, the sums were repeated with lines of half as many, and with a Fourier series that is smoother from one line to the next, each time with other random shifts. That changes the given tables of Seebeck coefficients and conductivities by 2% or less, with a coefficient's size taken as at least 86 μV/K and at most 500. Any that it changes by over 5%, or doesn't give, is null, as is an axis's coefficient wherever its conductivity is. So is any mass or power factor that rests on one, or itself changes by over 10%, or whose best doping isn't settled.", "The undoped values hang on the gap, and the coefficient above all on the assumption that electrons and holes have the same relaxation time. At 900 K they hold only for a perfect crystal, since a real one's defects can outnumber so few carriers. At 300 and 600 K so few carriers cross the gap that they aren't given.", "The remaining notes are on the crystal's structure and ground state.", "The crystal's relaxation began in space group P1 with 16 atoms in the primitive cell, and ended within 0.03 Å of the higher symmetry of space group P-1."]}, "run_times": {"this_property": ["r²SCAN single point (16 atoms, 24 k-points): 23 s on 4 vCPUs (AMD EPYC).", "r²SCAN single point (16 atoms, 100 k-points): 18 s on 16 vCPUs (AMD EPYC).", "r²SCAN single point with band energies, 3 runs (16 atoms, 24 k-points): from 13 s (bands at 30 k-points) to 31 s (bands at 115 k-points) on 16 vCPUs (AMD EPYC), summing to 68 s.", "r²SCAN+SOC single point with band energies, 9 runs (16 atoms, 24 k-points): from 45 s (bands at 7 k-points) to 1.9 min (bands at 74 k-points) on 16 vCPUs, summing to 12 min.", "Gaussian-process model of a hybrid's correction to the bands, 3 runs: 4 to 5 s each on 4 vCPUs, summing to 13 s.", "HSE06+SOC single point with band energies, 3 runs (16 atoms, 12 k-points, light settings): from 2.7 min to 6.4 min (both of those: bands at 9 k-points) on 32 vCPUs (Intel Xeon), summing to 13 min.", "r²SCAN+SOC single point with band energies, 23 runs (16 atoms, 24 k-points): from 1.9 min (bands at 94 k-points) to 9.3 min (bands at 93 k-points) on 16 vCPUs (Intel Xeon), summing to 83 min.", "BoltzTraP2, band interpolation and Boltzmann transport, 3 runs (16 atoms, 13 bands): from 18 s (1,327 irreducible k-points) to 62 s (2,651 irreducible k-points) on 4 vCPUs (AMD EPYC), summing to 2.0 min.", "BoltzTraP2, band interpolation and search for valleys (16 atoms, 13 bands, 501 irreducible k-points): 4 s on 4 vCPUs (AMD EPYC).", "Together these used 33 vCPU-hours."]}}